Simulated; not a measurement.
{"property": "adsorption energy", "adsorbate": "GaEt3", "adsorbate_name": "triethylgallium", "adsorbate_formula": "C6H15Ga", "surface": "bare MgO(100)", "series": ["Adsorption of GaEt3 on bare oxides, changing the oxide"], "definition": "The energy of the slab with one adsorbate, less those of the relaxed clean slab and the free adsorbate, so that a negative one means binding. It has no zero-point, thermal or spin–orbit term.", "method": "Plane-wave PAW DFT, with a dipole correction and Gaussian smearing of 0.01 eV, extrapolated to none. r²SCAN+rVV10 relaxed the slabs at a cutoff of 570 eV with the Γ point. rev-vdW-DF2, RPBE-D3, HSE06-D3 and ωB97M-V are self-consistent single points on those structures, at 510 eV (570 for ωB97M-V). D3 is the dftd3 library's, with zero damping for RPBE and Becke–Johnson damping for HSE06. The free adsorbate is in a box, at Γ, relaxed from a conformer that the learned potential OrbMol chose. The DFT code's cutoffs are the middle of a smooth edge, and its single points have its search for lower electronic states. The slab's runs have no spin, and that with the adsorbate was tested for a magnetic state.", "slab": "The slab was cut from the bulk crystal, with 3 planes, of which the lowest is held. Its back is bare and relaxed. Its cell has 48 Mg and 48 O, and one adsorbate on one side, which is 0.71 per nm².", "search": "The learned potential PET-MAD with D3 and another learned potential proposed poses from 240 starts and 48 further moves. DFT took a few steps in 7 trials, and went on to relax 4. The search was for the whole molecule, and didn't look for its reactions, whose products may lie much lower. Starts were put in contact, so a barrier may lie between the gas and a structure here.", "known_errors": "Against 25 measured energies of small molecules on bare MgO, TiO₂ and ZnO, r²SCAN+rVV10 passed our check. It missed them by 0.12 eV on average (20% of their mean), always binding too strongly, and changes between like cases by 0.08 eV (23%). The other methods' errors in the energies were 9% in rev-vdW-DF2, 17% in RPBE-D3, 24% in HSE06-D3 and 19% in ωB97M-V. None of those adsorbates had Ga, so this case counts as unchecked. In 76 adsorptions of molecules on silicon and, less often, its oxide and nitride, mostly weak ones, the mean differences from our values corrected to CCSD(T) were 8% (0.05 eV) for r²SCAN+rVV10, 10% for rev-vdW-DF2, 12% for ωB97M-V, 15% for RPBE-D3 and 17% for HSE06-D3. In 70 random cases, two searches that were at least as thorough as this one differed by over 0.05 eV in five (by up to 1.2 eV, or about 50%), and in a sixth only one of them found a minimum with the molecule whole. So a lower structure is missed in a few per cent or more. In 25 cases, 1.3 to 2 times the area moved the energy by 0.02 eV on average (1%), and 0.19 at most. In 27 cases on nine crystalline faces, a slab half as thick again moved it by 0.01 eV on average (1%) and 0.08 at most, but on rutile TiO₂(110) the thickness moved it by up to 0.3 eV (12%).", "adsorption_energy_eV": {"r²SCAN+rVV10": -1.47, "rev-vdW-DF2": -1.12, "RPBE-D3": -1.57, "HSE06-D3": -1.81, "ωB97M-V": -1.48}, "agreement": "The 5 functionals agree on the sign. They span 0.69 eV, or 47% of r²SCAN+rVV10's value.", "log10_of_the_desorption_rate_per_s": {"about": "Only an estimate, which takes the binding energy for the barrier. Its prefactor of 1e16 per second is assumed, and could be off by two or three powers of ten. Each 0.1 eV of error in the energy is about another, and r²SCAN+rVV10 mostly binds too strongly, so the true rate is probably higher, and may lie outside the range. A reaction may come first.", "150 °C": {"r²SCAN+rVV10": -2, "range_over_the_functionals": [-6, 3]}, "300 °C": {"r²SCAN+rVV10": 3, "range_over_the_functionals": [0, 6]}}, "in_r²SCAN+rVV10": {"geometry": {"about": "A bond here is a distance within 0.4 Å of the sum of two covalent radii, or 0.3 Å with H.", "binding": "Its Ga is bonded to 1 O of the surface.", "bonds_to_the_surface": {"adsorbate Ga (which had bonds to 3 C) to surface O (which had bonds to 5 Mg)": {"ang": [2.06], "bond_index_ICOBI": [0.55]}}, "height_of_its_lowest_Ga_over_the_outermost_Mg_and_O_ang": 2.25, "its_most_changed_bonds_free_and_adsorbed_ang": {"Ga–C": [[1.971, 2.026], [1.971, 2.012], [1.971, 2.004]]}, "angles_free_and_adsorbed_deg": {"at its bonded Ga": [[119.9, 120.0, 120.0], [111.5, 111.5, 112.7]]}, "largest_move_in_the_slab_but_for_H_ang": {"O": 0.19}, "shortest_distance_to_its_periodic_images_ang": 5.75}, "parts_of_the_energy_eV": {"straining_the_slab": 0.23, "straining_the_adsorbate": 0.54, "between_its_periodic_images_without_the_slab": 0.0, "joining_the_two_in_those_shapes": -2.24}, "rVV10's_term_within_the_whole_eV": -0.52, "bader_charges_e": {"net_on_the_adsorbate's_atoms": -0.21, "at_its_closest_bonds_before_and_after": {"adsorbate Ga (which had bonds to 3 C)": [1.26, 1.33], "surface O (which had bonds to 5 Mg)": [-1.74, -1.65]}}, "dipole_of_the_free_adsorbate_debye": 0.01, "shift_of_the_vacuum_level_on_adsorption_eV": 0.41, "structure": {"about": "In Å, from the slab's nearest atom, with z along the outward normal.", "cell_ang": [[11.866, 0.0, 0.0], [0.0, 11.866, 0.0], [0.0, 0.0, 25.0]], "adsorbate": ["Ga -0.22 0.13 2.04", "C 2.46 -0.75 3.03", "C 1.61 0.50 2.77", "H 3.44 -0.51 3.47", "H 1.96 -1.43 3.72", "H 2.66 -1.32 2.12", "H 2.19 1.22 2.18", "H 1.44 1.01 3.72", "C -1.24 -1.62 4.09", "C -0.92 -1.67 2.59", "H -2.06 -0.93 4.31", "H -1.53 -2.60 4.49", "H -0.37 -1.28 4.67", "H -0.18 -2.45 2.39", "H -1.84 -2.01 2.08", "C -0.88 2.91 3.01", "C -1.51 1.61 2.51", "H -0.21 2.73 3.85", "H -0.29 3.39 2.22", "H -1.63 3.64 3.35", "H -2.34 1.85 1.82", "H -2.05 1.13 3.34"], "nearest_atoms_of_the_slab": ["O 0.00 0.00 0.00", "Mg -1.53 1.53 -0.18", "Mg -1.52 -1.53 -0.18", "O -2.98 2.98 -0.22", "O 0.01 2.96 -0.21", "Mg 1.52 1.51 -0.20", "Mg 1.52 -1.52 -0.22", "O 0.01 -2.97 -0.22", "O 2.97 -0.01 -0.22", "O -2.98 -2.98 -0.20", "O -2.97 -0.01 -0.20", "O 2.97 -2.98 -0.20", "Mg -1.48 4.45 -0.23", "Mg 4.46 -1.49 -0.23", "Mg -4.46 1.48 -0.23", "O 2.98 2.97 -0.19", "Mg 1.48 4.45 -0.23", "Mg 4.46 1.48 -0.23", "Mg -1.48 -4.46 -0.23", "O 0.00 5.93 -0.19", "Mg -4.46 -1.49 -0.23", "Mg 1.48 -4.46 -0.23"]}}, "orbital_levels_from_the_vacuum_eV": {"about": "A thin slab's edges differ from a thick crystal's, and may be those of either face. An empty level within 1.2 eV of the vacuum is left out.", "r²SCAN+rVV10": {"clean_slab_over_the_whole_zone": {"highest_filled": -5.45, "lowest_empty": -1.36}, "free_adsorbate": {"highest_filled": -5.84}, "with_the_adsorbate_on_the_mesh": {"highest_filled": -5.66, "lowest_empty": -1.67, "shares_of_those_on_the_adsorbate": [0.87, 0.06]}}, "HSE06": {"clean_slab_over_the_whole_zone": {"highest_filled": -6.1, "lowest_empty": -1.22}, "free_adsorbate": {"highest_filled": -6.43}, "with_the_adsorbate_on_the_mesh": {"highest_filled": -6.21, "lowest_empty": -1.57, "shares_of_those_on_the_adsorbate": [0.9, 0.05]}}}, "runs_below": "They are those on the slab with its adsorbate, and any that ran out of memory. The references' had like inputs, and are left out with their warnings. The first steps were stopped after six on purpose, which the DFT code can call a failure.", "run_times": ["relaxations with a learned potential, and not DFT (118 atoms): 39 s on one shared H100.", "search for poses with the learned potential PET-MAD-S 1.6.0 and D3 (118 atoms): 956 s on 16 vCPUs (AMD EPYC).", "r²SCAN+rVV10 first steps from several poses in the DFT code, 2 runs (118 atoms): 404 to 566 s each on 8 vCPUs (Intel Xeon).", "r²SCAN+rVV10 relaxation, 4 runs (118 atoms): 51 to 333 s each on 8 vCPUs (AMD EPYC, Intel Xeon).", "r²SCAN+rVV10 single point, 2 runs (118 atoms): 147 to 422 s each on 8 vCPUs (Intel Xeon).", "rev-vdW-DF2 and RPBE single points (118 atoms): 36 s on 8 vCPUs (AMD EPYC).", "HSE06 single point (118 atoms): 293 s on 8 vCPUs (AMD EPYC).", "ωB97M-V single point (118 atoms): 756 s on 8 vCPUs (AMD EPYC)."]}